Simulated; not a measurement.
{"material": "amorphous Si₅₉Al₄₁ oxide", "nominal_atomic_percent": {"Al": 14.67, "O": 64.22, "Si": 21.11}, "how_its_cells_were_made": "The learned potential PET-MAD-S 1.6 cooled 6 melts of about 100 atoms (starting temperature 3700 to 4400 K) at 82 to 97 K/ps, with its pressure corrected to DFT's, to 45% of their starting temperature, and then to 300 K in a few ps. VASP, in r²SCAN+rVV10 without spin, then relaxed each glass's atoms and volume at 0 K. Springs kept the hot anions from pairing. So fast a quench leaves more disorder than a real glass has, and the composition may really crystallise or unmix.", "cell": "Number 3 of 6. One cell's values scatter about the glass's.", "atoms_in_the_cell": {"Al": 16, "O": 66, "Si": 21}, "structure": {"method": "A learned potential's quench, last relaxed in r²SCAN+rVV10 by our DFT code.", "cubic_cell_side_angstrom": 11.434, "positions_angstrom": {"Al": [[9.24, 9.81, 6.05], [4.05, 1.9, 8.56], [5.81, 4.57, 3.95], [10.94, 5.58, 4.95], [7.77, 1.81, 4.5], [8.22, 3.96, 5.88], [2.47, 8.84, 1.87], [5.32, 7.43, 4.7], [1.76, 5.51, 1.39], [10.66, 10.17, 3.87], [8.84, 4.22, 3.02], [4.79, 4.46, 1.14], [7.15, 10.13, 4.44], [5.18, 7.14, 8.54], [6.74, 6.49, 2.15], [8.13, 6.92, 9.54]], "O": [[2.09, 4.45, 2.7], [2.81, 4.35, 6.92], [10.2, 0.29, 10.49], [8.92, 9.8, 4.27], [11.17, 8.69, 7.96], [1.15, 2.25, 6.71], [8.61, 2.18, 6.1], [10.15, 7.75, 1.19], [6.93, 3.09, 9.39], [9.43, 11.27, 6.9], [7.29, 9.68, 6.22], [5.69, 9.17, 4.01], [0.71, 11.12, 7.39], [9.01, 8.16, 6.78], [4.17, 0.66, 0.59], [6.94, 7.71, 8.3], [4.42, 8.49, 7.8], [8.13, 7.91, 10.88], [7.66, 0.76, 10.75], [10.94, 6.49, 6.41], [10.98, 6.49, 3.45], [2.98, 0.78, 7.91], [3.36, 2.52, 10.06], [4.99, 4.82, 5.47], [5.26, 5.29, 8.05], [0.13, 9.1, 2.89], [2.75, 1.84, 2.34], [3.37, 5.49, 0.58], [3.96, 10.12, 5.65], [0.66, 4.35, 5.23], [2.82, 2.91, 4.75], [9.61, 4.41, 1.5], [8.78, 10.03, 0.67], [3.86, 7.46, 5.57], [5.28, 3.07, 0.31], [6.99, 3.39, 4.69], [0.73, 1.52, 9.21], [7.12, 5.57, 9.78], [9.31, 4.76, 4.72], [7.68, 7.92, 2.01], [10.77, 0.4, 3.48], [1.96, 8.86, 6.71], [7.37, 0.88, 8.09], [4.93, 2.89, 7.43], [7.24, 4.87, 2.68], [6.72, 7.16, 5.72], [4.22, 11.3, 3.18], [11.26, 2.49, 1.86], [11.04, 9.67, 5.58], [1.35, 7.28, 1.68], [4.57, 3.8, 2.82], [9.65, 6.65, 8.8], [5.33, 1.16, 9.74], [4.52, 7.01, 10.09], [9.69, 1.98, 8.5], [5.65, 6.04, 0.82], [9.05, 2.43, 3.39], [9.17, 0.97, 1.4], [0.56, 4.75, 0.45], [3.78, 8.13, 0.93], [2.27, 10.58, 1.54], [7.0, 0.36, 4.24], [7.7, 4.61, 7.34], [3.13, 8.89, 3.47], [10.48, 2.91, 10.81], [5.5, 6.35, 3.4]], "Si": [[0.58, 9.61, 6.92], [3.54, 8.75, 6.48], [4.45, 1.9, 11.05], [3.27, 0.35, 1.91], [4.44, 4.32, 6.86], [6.77, 4.52, 8.64], [7.35, 8.15, 6.77], [1.81, 3.5, 5.91], [4.17, 9.94, 4.04], [10.16, 1.52, 2.53], [10.67, 1.69, 9.78], [11.27, 7.61, 2.35], [8.82, 1.19, 7.41], [8.69, 8.41, 0.84], [1.41, 1.07, 7.8], [10.85, 3.68, 0.77], [10.32, 7.36, 7.56], [6.93, 1.48, 9.51], [8.95, 0.09, 0.08], [2.98, 3.22, 3.18], [4.3, 6.85, 0.19]]}}, "density": {"method": "The volume that VASP's r²SCAN+rVV10 gave after the learned potential's quench.", "known_error": "It was 4% from the measured density (root mean square) in 45 oxide glasses and dense films.", "g_per_cm3": 2.31}, "thermal_conductivity": {"method": "Calculated by the harmonic theory of Allen and Feldman, in r²SCAN+rVV10 without spin, by our plane-wave PAW DFT code. That relaxed the cell's atoms again at its volume, to 0.003 eV/Å, and found its force constants by perturbation theory, at 500 eV and Γ. They were interpolated to 4×4×4 wavevectors, with the long-ranged forces of the Born charges. A mode's diffusivity sums its couplings to the others by the heat flux, and we gave that sum's delta function a Gaussian's standard deviation of 1.5 meV, which is four spacings of the lower half of the modes. The modes have Bose–Einstein statistics, and the structure is frozen at every temperature. Anharmonicity, the long free paths of sound waves, any electrons' heat and a film's interfaces are left out.", "known_error": "It usually reads low, and it failed its check on films. For about 55 bulk oxide glasses at room temperature, it gave a median 0.8 of the measured value, and 0.65 to 1.1 for eight in ten. About a quarter of those were measured as diffusivities, which we multiplied by our own heat capacities. For 19 oxide and nitride films the median was 0.8 too, but that range was 0.5 to 1.6, and it predicted the changes between one laboratory's films no better than assuming none. In–Zn and In–Ga–Zn oxides read 0.45 to 0.75, and no oxide of Hf or Zr could be checked. Other temperatures are nearly unchecked, and the cold values can be much lower still, as Si₃N₄'s was at 100 K.", "at_300_k_w_per_m_k": 0.907, "along_x_y_and_z_at_300_k_w_per_m_k": [0.852, 0.927, 0.943], "by_temperature_w_per_m_k": {"100 K": 0.44, "150 K": 0.618, "200 K": 0.744, "250 K": 0.837, "300 K": 0.907, "400 K": 1.0, "500 K": 1.06, "600 K": 1.1}}, "dielectric_response": {"method": "Perturbation theory in r²SCAN+rVV10 by our DFT code, on a shifted 2×2×2 mesh, with the ions' part from the harmonic modes at Γ. One soft mode can dominate that part in a cell.", "known_error": "These weren't themselves checked against measurements. In 356 oxide cells both constants were a median 2% above those of a method in VASP, whose static constant erred by about 25% against measured oxides. That one was 1.6 to 1.8 times too high for five of nine films with much La or Zr, and only 0.4 to 0.6 of the four highest measured constants, those of Nb₂O₅, SrTa₂O₆, LaLuO₃ and a bismuth borate.", "electronic_dielectric_constant": 2.23, "static_dielectric_constant": 4.44, "mean_born_charges_e": {"Al": 2.62, "O": -1.63, "Si": 3.14}}, "run_times": ["r²SCAN+rVV10 relaxation, perturbation theory with a field and Allen–Feldman sums in our DFT code (103 atoms): 488 s on 16 vCPUs (AMD EPYC)."]}